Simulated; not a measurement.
{"material": "amorphous SiO₂/largely crystalline HfO₂ with an oxide layer of 75% Ga and 25% Sc", "family": "dipole layers between amorphous silica and largely crystalline hafnia", "design": {"dopant": "Sc", "codopant": "Ga", "share": 75}, "added_cations_1e14_per_cm2": {"Ga": 5.44, "Sc": 1.81}, "method": "Learned potentials made this structure. NEP89 quenched the two films, and PET-MAD relaxed them, and then, with every mass set to 25 u, melted the middle of the stack at 5000 K, held it at 3200 K for 4.5 ps, cooled it to 1400 K in 9 ps and then to 100 K, and relaxed it. r²SCAN at 500 eV (PAW, Γ point, dipole correction) then relaxed it for up to 12 steps, towards 0.12 eV/Å. Atoms tagged 0 stayed where the potentials put them, and those tagged 2 moved as one body. The undoped stacks' and crystalline oxides' values were calculated beforehand in the DFT code, with the same PAW files. A threshold shift is the vacuum step of a blank, which is the same stack with a layer of HfO₂, less this stack's.", "check_against_measurements": "This method missed its check: for six elements, differences between mean shifts were 0.32 V off, where 0.25 was allowed and predicting no change gives 0.44. That supports a large change's direction, and not its size. The other quantities are unchecked. No measured shift was compared for Ga. Measured with Sc alone, in other stacks: −0.05 V for a whole film of its oxide, with fixed charge taken out (Adachi et al., ECS Transactions 11(4), 157, 2007).", "limits": "There is no silicon channel, gate metal or fixed charge, and the layer was put at the interface by hand. The potentials have no explicit long-range electrostatics. PET-MAD's energies favour large dipoles more than r²SCAN's do, so it probably exaggerates differences between layers. The slab's free faces can set its gap. The melt's height is fixed by an assumed volume for each oxide, which the added thickness mostly repeats.", "note": "This is one small glass. Its step scatters from glass to glass by 0.6 to 1.2 V, depending on the layer, so only the mean of many is a prediction. A state's shares are as the DFT code divides it among the atoms, and another division would give other shares.", "zero_of_the_shifts": "The blank only adds HfO₂ to HfO₂, which should shift nothing, yet its vacuum step lies 0.26 ± 0.05 V from that of the stack with no layer, for an unknown cause. So the zero of these shifts is unsure by about that much, and those from the blank were mostly more negative than the measured ones.", "threshold_shift_of_all_cells_V": {"mean": 0.043, "standard_error": 0.068, "cells": 127, "mean_from_the_stack_with_no_layer": 0.308}, "r2SCAN": {"vacuum_step_hafnia_less_silica_eV": -3.107, "slab_gap_eV": 3.054, "highest_filled_state_shares": {"O": 0.95, "Si": 0.03, "Hf": 0.0, "Ga": 0.02, "Sc": 0.0}, "lowest_empty_state_shares": {"O": 0.39, "Si": 0.0, "Hf": 0.61, "Ga": 0.0, "Sc": 0.0}, "threshold_shift_V": 1.768, "largest_force_left_eV_per_angstrom": 0.058, "dopants": {"Ga": {"effective_coordination_number": 3.95, "oxygen_bond_angstrom": 1.847, "share_of_its_oxygens_on_Si": 0.64, "share_of_its_oxygens_on_Hf": 0.32}, "Sc": {"effective_coordination_number": 4.96, "oxygen_bond_angstrom": 2.091, "share_of_its_oxygens_on_Si": 0.44, "share_of_its_oxygens_on_Hf": 0.44}}, "Si_O_Si_bridges": 39, "oxygens_on_one_Si": 18, "O_O_bonds": 0}, "structure_from_the_learned_potentials": {"cell_angstrom": [10.5, 10.5, 29.0], "elements": "O Si O O O O Si O O O Si O O O Si O O Si O Si O Si O O O Si O Si Si O Si Si O O O O Si O O O O O Si O O O O O Si Si Si Si O O O O O O O O Si O O Si Si Si O O Si O Si O Hf O O O Hf Hf Hf O O O Hf Hf O O O Hf Hf O O Hf O O O O Hf O O Hf Hf Hf O O O O O O Hf O Hf O O O O O Hf O Hf Hf O Hf O Hf O O O O O O Hf O Hf O O O O O Hf Hf O O O O O Ga O O O Ga Sc Ga Ga O O O O O Ga Ga O O O Sc", "tags": "10101111011001011011101010001011110111000010000100101010010000010110110022222221112212211212111112211222112221112121212121212121221122121211121111111111111111111111", "positions_angstrom": [[10.1, 1.742, 10.931], [9.276, 6.598, 8.98], [1.743, 3.511, 11.816], [2.996, 5.014, 5.263], [7.614, 1.067, 11.731], [3.031, 0.071, 11.535], [9.632, 5.075, 14.259], [4.036, 0.925, 13.883], [1.563, 6.036, 6.994], [8.607, 6.173, 10.39], [1.637, 3.301, 13.419], [9.256, 2.443, 7.547], [2.486, 1.594, 8.987], [9.718, 10.346, 13.821], [8.118, 1.306, 7.436], [8.249, 3.673, 11.244], [3.989, 6.143, 12.686], [5.619, 5.34, 8.534], [0.955, 7.658, 18.668], [3.512, 0.59, 10.04], [7.201, 2.463, 16.496], [3.418, 9.474, 7.517], [1.666, 7.107, 13.874], [8.483, 7.932, 8.461], [3.085, 3.404, 14.134], [4.455, 5.193, 5.966], [5.246, 6.572, 5.603], [1.819, 4.564, 6.33], [6.282, 8.735, 11.355], [4.248, 5.209, 7.623], [3.194, 6.411, 16.724], [10.131, 1.331, 14.239], [3.806, 7.573, 17.864], [0.574, 4.35, 14.152], [0.328, 7.123, 8.926], [5.207, 7.588, 11.062], [4.016, 10.2, 12.822], [4.817, 1.446, 10.338], [0.644, 3.569, 8.834], [4.739, 2.2, 7.68], [10.146, 8.079, 6.552], [4.772, 8.794, 6.941], [8.116, 5.258, 11.62], [6.522, 4.073, 8.014], [7.016, 1.912, 6.402], [3.622, 9.763, 9.119], [6.17, 6.789, 8.061], [6.569, 9.465, 9.99], [5.922, 2.996, 6.924], [5.887, 7.631, 6.688], [8.764, 2.189, 11.68], [8.675, 8.676, 7.036], [3.592, 8.774, 13.503], [8.685, 10.321, 7.084], [1.089, 1.805, 13.768], [0.257, 4.085, 6.227], [2.465, 3.141, 6.851], [7.534, 8.294, 12.261], [2.119, 8.528, 7.37], [7.323, 1.287, 8.851], [10.026, 3.853, 7.68], [3.101, 0.407, 6.784], [5.366, 3.873, 5.664], [5.18, 6.057, 11.522], [0.922, 7.451, 7.433], [4.339, 2.419, 14.517], [6.6, 5.543, 12.131], [9.201, 5.213, 8.081], [3.278, 7.192, 13.757], [5.118, 5.243, 10.091], [3.167, 1.871, 7.532], [7.318, 8.254, 6.198], [9.767, 2.343, 22.208], [8.412, 9.347, 23.668], [3.161, 5.843, 23.678], [8.411, 5.843, 23.67], [9.78, 5.842, 22.201], [7.11, 4.091, 23.307], [9.779, 9.344, 22.199], [9.095, 7.241, 17.879], [6.502, 7.709, 18.16], [3.766, 5.089, 17.53], [1.865, 7.593, 23.308], [7.116, 7.594, 23.299], [8.442, 4.17, 14.952], [8.353, 0.607, 21.718], [5.962, 2.345, 23.736], [0.317, 9.525, 18.249], [8.081, 7.587, 19.631], [3.103, 4.086, 21.727], [9.661, 6.418, 15.268], [1.857, 0.595, 23.315], [6.708, 0.295, 17.857], [1.792, 9.543, 19.785], [6.98, 5.836, 19.854], [4.479, 2.325, 16.152], [5.513, 2.081, 17.806], [0.709, 2.343, 23.737], [5.632, 4.091, 21.923], [0.156, 2.358, 18.348], [2.811, 4.141, 19.475], [4.527, 5.844, 22.205], [0.384, 4.091, 21.925], [5.972, 5.848, 23.728], [9.326, 0.567, 18.106], [1.633, 2.445, 19.866], [3.116, 7.596, 21.724], [5.631, 0.597, 21.923], [4.515, 2.345, 22.214], [4.19, 0.42, 18.118], [2.804, 0.779, 19.552], [1.704, 5.773, 19.881], [5.973, 9.342, 23.729], [9.458, 2.387, 20.016], [5.642, 7.595, 21.911], [9.468, 9.268, 19.97], [7.11, 0.596, 23.307], [6.896, 9.361, 19.965], [4.527, 9.345, 22.207], [5.411, 9.334, 18.534], [3.153, 2.346, 23.696], [2.667, 7.645, 19.718], [8.354, 4.084, 21.719], [7.88, 3.965, 19.701], [0.72, 5.847, 23.732], [0.406, 8.99, 16.355], [3.161, 9.346, 23.679], [6.269, 4.041, 18.242], [0.383, 0.598, 21.924], [3.102, 0.607, 21.729], [5.555, 5.918, 18.364], [4.191, 2.55, 19.584], [1.858, 4.09, 23.314], [8.404, 2.345, 23.687], [9.141, 5.568, 12.827], [0.394, 7.594, 21.915], [4.259, 5.842, 20.011], [8.367, 7.596, 21.714], [8.034, 0.519, 19.659], [0.187, 5.829, 18.421], [4.235, 9.177, 20.104], [0.719, 9.341, 23.731], [9.812, 1.628, 15.804], [1.384, 0.788, 18.014], [6.909, 2.172, 19.69], [7.326, 2.57, 14.44], [5.688, 3.11, 13.928], [5.561, 9.891, 12.368], [9.496, 5.847, 20.076], [6.486, 0.745, 10.268], [7.859, 9.766, 13.491], [0.734, 7.527, 15.36], [0.946, 2.802, 10.368], [7.871, 8.92, 15.57], [9.094, 4.129, 18.005], [6.935, 5.877, 16.556], [7.16, 0.752, 14.625], [3.838, 6.781, 15.292], [7.727, 4.223, 16.678], [8.124, 7.28, 16.251], [1.215, 4.055, 18.04], [9.052, 2.347, 13.344], [1.586, 6.348, 16.635], [8.171, 0.397, 16.276]]}, "structure_after_r2SCAN": {"cell_angstrom": [10.5, 10.5, 29.0], "elements": "O Si O O O O Si O O O Si O O O Si O O Si O Si O Si O O O Si O Si Si O Si Si O O O O Si O O O O O Si O O O O O Si Si Si Si O O O O O O O O Si O O Si Si Si O O Si O Si O Hf O O O Hf Hf Hf O O O Hf Hf O O O Hf Hf O O Hf O O O O Hf O O Hf Hf Hf O O O O O O Hf O Hf O O O O O Hf O Hf Hf O Hf O Hf O O O O O O Hf O Hf O O O O O Hf Hf O O O O O Ga O O O Ga Sc Ga Ga O O O O O Ga Ga O O O Sc", "tags": "10101111011001011011101010001011110111000010000100101010010000010110110022222221112212211212111112211222112221112121212121212121221122121211121111111111111111111111", "positions_angstrom": [[10.222, 1.607, 10.82], [9.276, 6.598, 8.98], [1.934, 3.289, 11.651], [2.996, 5.014, 5.263], [7.752, 0.886, 11.645], [3.057, -0.002, 11.516], [9.77, 4.874, 14.046], [4.124, 0.743, 13.839], [1.563, 6.036, 6.994], [8.544, 6.107, 10.33], [1.801, 3.116, 13.237], [9.256, 2.443, 7.547], [2.486, 1.594, 8.987], [9.748, 10.286, 14.083], [8.118, 1.306, 7.436], [8.298, 3.511, 11.185], [4.053, 5.956, 12.554], [5.619, 5.34, 8.534], [1.14, 7.407, 18.424], [3.542, 0.566, 10.05], [7.399, 2.262, 16.262], [3.418, 9.474, 7.517], [1.76, 6.935, 13.651], [8.483, 7.932, 8.461], [3.21, 3.248, 14.014], [4.455, 5.193, 5.966], [5.246, 6.572, 5.603], [1.819, 4.564, 6.33], [6.319, 8.648, 11.169], [4.248, 5.209, 7.623], [3.345, 6.173, 16.476], [10.319, 1.284, 14.204], [3.963, 7.321, 17.595], [0.704, 4.137, 13.957], [0.328, 7.123, 8.926], [5.295, 7.447, 11.01], [4.088, 10.063, 12.739], [4.831, 1.432, 10.369], [0.644, 3.569, 8.834], [4.739, 2.2, 7.68], [10.146, 8.079, 6.552], [4.772, 8.794, 6.941], [8.18, 5.11, 11.527], [6.522, 4.073, 8.014], [7.016, 1.912, 6.402], [3.622, 9.763, 9.119], [6.17, 6.789, 8.061], [6.443, 9.428, 9.81], [5.922, 2.996, 6.924], [5.887, 7.631, 6.688], [8.889, 2.04, 11.564], [8.675, 8.676, 7.036], [3.681, 8.616, 13.366], [8.685, 10.321, 7.084], [1.251, 1.61, 13.595], [0.257, 4.085, 6.227], [2.465, 3.141, 6.851], [7.658, 8.273, 11.971], [2.119, 8.528, 7.37], [7.323, 1.287, 8.851], [10.026, 3.853, 7.68], [3.101, 0.407, 6.784], [5.366, 3.873, 5.664], [5.285, 5.918, 11.476], [0.922, 7.451, 7.433], [4.46, 2.26, 14.376], [6.698, 5.422, 12.121], [9.201, 5.213, 8.081], [3.366, 7.033, 13.575], [5.173, 5.113, 10.075], [3.167, 1.871, 7.532], [7.318, 8.254, 6.198], [9.977, 2.092, 21.9], [8.622, 9.096, 23.36], [3.371, 5.592, 23.37], [8.621, 5.592, 23.362], [9.989, 5.591, 21.893], [7.32, 3.84, 22.999], [9.989, 9.093, 21.891], [9.264, 7.009, 17.605], [6.684, 7.476, 17.881], [3.93, 4.852, 17.262], [2.075, 7.342, 23.0], [7.326, 7.343, 22.991], [8.535, 4.005, 14.677], [8.563, 0.356, 21.41], [6.172, 2.094, 23.428], [0.527, 9.274, 18.017], [8.259, 7.35, 19.345], [3.313, 3.835, 21.419], [9.809, 6.185, 15.079], [2.067, 0.344, 23.007], [6.934, 0.056, 17.57], [2.016, 9.306, 19.512], [7.171, 5.608, 19.568], [4.636, 2.207, 15.999], [5.741, 1.843, 17.573], [0.919, 2.092, 23.429], [5.842, 3.84, 21.615], [0.32, 2.101, 17.87], [2.988, 3.875, 19.161], [4.737, 5.593, 21.897], [0.593, 3.84, 21.617], [6.181, 5.598, 23.42], [9.516, 0.247, 17.785], [1.834, 2.208, 19.522], [3.326, 7.344, 21.416], [5.841, 0.346, 21.615], [4.725, 2.094, 21.906], [4.406, 0.202, 17.856], [2.989, 0.563, 19.249], [1.897, 5.5, 19.576], [6.182, 9.091, 23.421], [9.658, 2.132, 19.641], [5.852, 7.344, 21.603], [9.671, 9.028, 19.699], [7.32, 0.345, 22.999], [7.102, 9.133, 19.684], [4.736, 9.094, 21.899], [5.63, 9.117, 18.247], [3.363, 2.095, 23.388], [2.869, 7.389, 19.431], [8.564, 3.833, 21.411], [8.089, 3.736, 19.403], [0.93, 5.596, 23.424], [0.52, 8.768, 16.12], [3.371, 9.095, 23.371], [6.443, 3.815, 17.999], [0.593, 0.347, 21.616], [3.312, 0.356, 21.421], [5.733, 5.69, 18.093], [4.404, 2.3, 19.376], [2.068, 3.84, 23.006], [8.614, 2.094, 23.379], [9.323, 5.422, 12.623], [0.604, 7.343, 21.607], [4.449, 5.612, 19.735], [8.577, 7.345, 21.406], [8.245, 0.292, 19.345], [0.374, 5.574, 18.125], [4.459, 8.901, 19.81], [0.929, 9.09, 23.423], [10.134, 1.704, 15.772], [1.587, 0.53, 17.701], [7.112, 1.935, 19.415], [7.407, 2.338, 14.273], [5.798, 2.893, 13.715], [5.628, 9.776, 12.243], [9.686, 5.592, 19.789], [6.481, 0.689, 10.23], [7.966, 9.698, 13.225], [0.854, 7.306, 15.151], [1.108, 2.604, 10.197], [7.961, 8.654, 15.295], [9.263, 3.964, 17.702], [7.053, 5.653, 16.296], [7.202, 0.522, 14.489], [3.974, 6.604, 15.067], [7.883, 4.026, 16.413], [8.248, 7.039, 16.002], [1.39, 3.808, 17.708], [9.198, 2.144, 13.24], [1.738, 6.114, 16.381], [8.454, 0.037, 15.954]]}, "run_times": ["melt and quench of 2 cells with the learned potential PET-MAD, 64 runs (164 atoms): 2,055 to 5,384 s each on 4 vCPUs (AMD EPYC, Intel Xeon).", "r²SCAN relaxation, 128 runs (164 atoms): 103 to 858 s each on 16 vCPUs (AMD EPYC, Intel Xeon).", "HSE06 single point, 4 runs (164 atoms): 388 to 704 s each on 16 vCPUs (AMD EPYC, Intel Xeon)."]}